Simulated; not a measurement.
{"formula": "Hf5In3B", "space_group": "P6_3/mcm", "property": "electric field gradients and quadrupole couplings", "method": {"name": "r²SCAN", "program": "dft", "known_error": "In our tests on 74 crystals, 83 quadrupole couplings of various elements lay typically 10% from the measured ones, and within 25% four times in five, though small ones can be far off."}, "notes": ["The gradients are for atoms at rest. Vzz is the tensor's principal value of largest size. A coupling is the size of eQVzz/h, for the isotope's tabulated quadrupole moment Q (Stone, IAEA, INDC(NDS)-0833, 2021). A site's number counts its element's sites in the structure's order.", "Spin–orbit coupling is left out, which can move the gradients at and beside Hf and In. In our tests it moved some heavy elements' by next to nothing, and Bi's in Bi₂Se₃ by over half."], "caution": "Some of these results are doubtful; see the notes after them.", "structure": {"cell": {"a": 8.514, "c": 5.722}, "sites": [["Hf", "4d", "1/3", "2/3", 0], ["Hf", "6g", 0.2256, 0, 0.25], ["In", "6g", 0.6026, 0, 0.25], ["B", "2b", 0, 0, 0]], "relaxed_in": "r²SCAN", "starting_structure": "a guess, made by putting other elements into another crystal's structure, and relaxing or resizing it with learned potentials"}, "values": {"sites": {"Hf1": {"Vzz_1e21_V_per_m2": -7.92, "asymmetry": 0.0, "isotope": "177Hf", "quadrupole_coupling_size_MHz": 646, "highest_NQR_line_MHz": 138}, "Hf2": {"Vzz_1e21_V_per_m2": -9.16, "asymmetry": 0.9, "isotope": "177Hf", "quadrupole_coupling_size_MHz": 746, "highest_NQR_line_MHz": 146}, "In": {"Vzz_1e21_V_per_m2": 9.7, "asymmetry": 0.84, "Vzz_axis": "along c", "isotope": "115In", "quadrupole_coupling_size_MHz": 181, "highest_NQR_line_MHz": 28.4}, "B": {"Vzz_1e21_V_per_m2": 0.62, "asymmetry": 0.0, "isotope": "11B", "quadrupole_coupling_size_MHz": 0.604, "highest_NQR_line_MHz": 0.302}}}, "ground_state": {"method": "r²SCAN", "program": "dft", "energy_above_hull_meV_per_atom": 0, "magnetic_order": "none"}, "notes_on_the_results": {"notes": ["By Löwdin's projections, In's p orbital along the axis of Vzz holds 0.79 electrons, and the two across it 0.90 each on average. These counts move charge from anions to cations, so they compare only between sites with like neighbours, and to about 0.03 electron. In our tests an imbalance of under 0.2 electron followed the gradient poorly.", "At Hf1, Hf2 and B, a coarser mesh of k-points may change the gradient by up to a quarter, or by 0.04 × 10²¹ V/m² where it is small.", "Where the asymmetry is near 1, Vzz's sign and axis say little."]}, "run_times": {"this_property": ["r²SCAN single point with electric field gradients, 2 runs (18 atoms): 14 s (324 k-points) and 24 s (704 k-points) on 16 vCPUs (Intel Xeon).", "r²SCAN single point (18 atoms, 324 k-points): 38 s on 16 vCPUs (Intel Xeon).", "Together these used 20 vCPU-minutes."]}}